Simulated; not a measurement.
{"formula": "Y4ZrSb5", "space_group": "I4/mmm", "property": "Mössbauer parameters", "of": {"nucleus": "121Sb"}, "method": {"name": "r²SCAN+rVV10", "program": "dft", "known_error": "In our tests its isomer shifts missed 16 measured ones by 0.5 mm/s on average, and its quadrupole couplings missed 83 measured ones of various elements, three of them Sb's, by 10% in the median."}, "notes": ["The parameters are for atoms at rest. Velocities are for the γ ray of 37.13 keV. The coupling is eQVzz, for the ground level's tabulated quadrupole moment Q of −543 mb (Stone, IAEA, INDC(NDS)-0833, 2021). A site's number counts its element's sites in the structure's order.", "The isomer shift is against InSb, from the density at the nucleus by a straight line that is fitted to the measured shifts of 16 sites. In our tests that line put InSb itself at +0.47 mm/s, and not at zero. How well it ranks similar crystals hasn't been tested.", "Spin–orbit coupling is left out, which can move the gradients at and beside Sb. In our tests it moved some heavy elements' by next to nothing, and Bi's in Bi₂Se₃ by over half."], "structure": {"cell": {"a": 4.315, "c": 30.496}, "sites": [["Y", "4e", 0, 0, 0.1986], ["Y", "4e", 0, 0, 0.4007], ["Zr", "2a", 0, 0, 0], ["Sb", "2b", 0, 0, 0.5], ["Sb", "4e", 0, 0, 0.0966], ["Sb", "4e", 0, 0, 0.3001]], "relaxed_in": "r²SCAN+rVV10", "starting_structure": "a calculated one from the Alexandria database"}, "values": {"sites": {"Sb1": {"isomer_shift_mm_per_s": 1.48, "quadrupole_coupling_mm_per_s": 4.18, "Vzz_1e21_V_per_m2": -9.53, "asymmetry": 0, "Vzz_axis": "along c (towards a neighbouring Y)"}, "Sb2": {"isomer_shift_mm_per_s": 1.51, "quadrupole_coupling_mm_per_s": -1.02, "Vzz_1e21_V_per_m2": 2.34, "asymmetry": 0, "Vzz_axis": "along c (along its bonds to Y and Zr)"}, "Sb3": {"isomer_shift_mm_per_s": 1.5, "quadrupole_coupling_mm_per_s": -1.02, "Vzz_1e21_V_per_m2": 2.32, "asymmetry": 0, "Vzz_axis": "along c (towards a neighbouring Y)"}}, "mean_isomer_shift_mm_per_s": 1.5}, "ground_state": {"method": "r²SCAN+rVV10", "program": "dft", "energy_above_hull_meV_per_atom": 40, "magnetic_order": "none"}, "notes_on_the_results": {"notes": ["By Löwdin's projections, Sb1's valence shell holds 1.56 s and 3.90 p electrons, of which the p orbital along the axis of Vzz holds 1.33 electrons, and the two across it 1.28 each on average; Sb2's valence shell holds 1.52 s and 3.97 p electrons, of which the p orbital along the axis of Vzz holds 1.31 electrons, and the two across it 1.33 each on average; Sb3's valence shell holds 1.52 s and 4.00 p electrons, of which the p orbital along the axis of Vzz holds 1.32 electrons, and the two across it 1.34 each on average. These counts move charge from anions to cations, so they compare only between sites with like neighbours, and to about 0.03 electron. In our tests an imbalance of under 0.2 electron followed the gradient poorly. In a few test crystals an s electron was worth about −19 mm/s of shift, and a p electron +1."]}, "run_times": {"this_property": ["r²SCAN+rVV10 single point with electric field gradients, 2 runs (10 atoms): 10 s (675 k-points) and 13 s (1,600 k-points) on 16 vCPUs (AMD EPYC).", "r²SCAN+rVV10 single point (10 atoms, 324 k-points): 24 s on 4 vCPUs (AMD EPYC).", "Together these used 7.7 vCPU-minutes."]}}